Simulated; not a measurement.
{"property": "core-level binding energies and their shifts (XPS)", "surface": "bare Rh(111)", "species": "HI (hydrogen iodide), adsorbed whole. Its I is bonded to 3 Rh of the surface, in a hollow with an atom of the next layer beneath it.", "structure_from": "r²SCAN+rVV10 in our DFT code relaxed it, after a search with a learned potential. It's the lowest structure found in which the adsorbate stays whole, but the search also met a lower product of a reaction. In that functional it lies at -0.97 eV from the clean slab and the free adsorbate.", "series": ["Core levels after adsorption of the hydrogen halides on bare Rh(111), changing the halogen", "Core levels after adsorption of HI on the close-packed faces of bare metals, changing the metal"], "slab": "The slab was cut from the bulk crystal, with 4 atomic layers. The lowest 2 are held at the bulk's places. Here its cell has 64 Rh, I and H in all, on 0.99 nm², which makes 1.01 of the added species per nm².", "definition": "A binding energy is the energy that takes one electron out of that atom's core shell, with the other electrons relaxed and the nuclei held, as in the main line of an X-ray photoelectron spectrum (XPS). It counts from the Fermi level. For a shift from a gas, the clean face's work function is added. A shift is this line less the other, so that a positive one is a higher binding energy. Its initial-state part is the change in the depth of the shell's Kohn–Sham level without a hole, and its final-state part is the rest, which is negative where the hole is better screened. Satellites, multiplets and vibrations are left out.", "method": "Plane-wave PAW DFT in VASP 6.6.1, in r²SCAN, RPBE and PBEsol, all on that one structure, with a cutoff of 450 eV, real-space projectors, Gaussian smearing of 0.15 eV, a Γ-centred 3×3 mesh, and the Coulomb kernel cut off across the vacuum. The PAW files are Rh, I and H. Each energy is the difference of two self-consistent total energies, with and without the hole (ΔSCF). The hole is spherical and has no spin, and the rest of the core is frozen. The runs have no spin. The electron goes to the Fermi level. Our own classical correction, for a charge and its mirror image with the calculated dipole, takes out the repulsion of the hole's periodic images. Charges are Bader's, from critic2, and count the hole's own. They're only a rough guide to a shift, since a hole makes its atom's basin swell, and the border between two atoms of one element moves easily. So a species' gain of Bader electrons overstates what the hole draws from the slab, most of all where its atom is bonded to the surface. A bond here is a distance within about 0.4 Å of the sum of two covalent radii.", "scale": "The calculation gives only differences, so each functional is made to match one measured line of each element, which no shift depends on: I 3d5/2 at 627.56 eV in HI gas (as given by Beach, 1985); Rh 3d5/2 at 307.2 eV from the Fermi level in rhodium (as given by the X-Ray Data Booklet).", "known_errors": "Our lab check was on faces of metals, clean and with atoms or small molecules. r²SCAN missed 19 measured shifts of the substrate's own top atoms by 0.07 eV on average, or 20% of their mean size (RPBE by 0.06 eV and PBEsol by 0.06 eV), and by 0.1 at most, and had the right sign in 15 of the 15 of 0.2 eV or more. It missed 34 binding energies by 0.20 eV on average, or 0.05% (RPBE by 0.26 eV and PBEsol by 0.27 eV), and by 0.7 at most. In a change of those from one species or surface to another it missed by 0.29 eV, or 23% of the changes' mean size. That met our own marks. It had no case like this one, with such a species on this sort of substrate, so these values' errors may be larger. On the molecules by which we chose the PAW files, r²SCAN's shifts differed on average from those of all-electron PySCF, whose whole core relaxes, by 0.05 eV for I (1%; 3 molecules; 0.32 eV in the final-state part alone). No all-electron calculation has tested the frozen core of Rh. In tests on Al, Cu or Ru, a line moved by 0.02 eV on average and 0.07 at most with the holes twice as far apart, at the same coverage (6 holes, in PBEsol); by 0.01 eV on average and 0.02 at most with a finer k-mesh (6 holes, in PBEsol); by 0.04 eV on average and 0.14 at most with a cutoff of 600 eV and exact projectors (6 holes, in r²SCAN). At the top of a tall species the holes' distance moved one by 0.11 eV. No thicker slab of a metal was tested. No shift of a surface species from a free molecule was checked against measurements, and such a one also has the error of the face's vacuum level. The lines are for this coverage, and include the field of the species in the other cells. In three PBEsol tests outside metals, a quarter of the coverage moved a line by 0.14 to 0.37 eV, or 14 to 27% of the species' change to the vacuum level. A line also depends on its structure: bonds 0.02 Å shorter moved one molecule's Hf 4f by 0.22 eV.", "substrate": {"about": "Its own lines are of a hole in a supercell of 64 atoms of the bulk crystal, at the slab's calculated lattice. The scales' crystals have lattices of their own, so even a pure metal's line can differ a little from the one that sets its scale.", "binding_energy_eV": {"Rh 3d5/2": {"r²SCAN": 307.22, "RPBE": 307.22, "PBEsol": 307.22}}, "clean_face's_work_function_eV": {"r²SCAN": 5.14, "RPBE": 4.97, "PBEsol": 5.29}, "work_function_with_the_species_in_r²SCAN_eV": 4.47}, "lines": [{"line": "I 3d5/2", "atom": "I1", "which_is": "I in HI, bonded to H, and to 3 Rh of the surface", "atoms_like_it_with_itself": 1, "bond_lengths_ang": {"H": [1.69], "surface Rh": [2.63, 2.63, 3.13]}, "height_over_the_clean_face's_outermost_heavy_atom_ang": 2.3, "binding_energy_eV": {"r²SCAN": 620.83, "RPBE": 620.78, "PBEsol": 620.75}, "shifts": [{"from": "free HI's I bonded to H", "eV": {"r²SCAN": -1.59, "RPBE": -1.81, "PBEsol": -1.52}, "initial-state_part_in_r²SCAN_eV": 2.41, "final-state_part_in_r²SCAN_eV": -4.0}], "in_r²SCAN": {"bader_charge_without_and_with_the_hole_e": [0.28, 0.29], "species'_gain_of_bader_electrons_with_the_hole": 0.93, "correction_for_the_hole's_images_already_included_eV": 0.0}}, {"line": "Rh 3d5/2", "atom": "Rh2", "which_is": "surface Rh bonded to 9 Rh, and to I of the species", "atoms_like_it_with_itself": 3, "bond_lengths_ang": {"Rh": "2.65 to 2.76", "species I": [2.63]}, "height_over_the_clean_face's_outermost_heavy_atom_ang": 0.1, "binding_energy_eV": {"r²SCAN": 306.88, "RPBE": 306.87, "PBEsol": 306.87}, "shifts": [{"from": "the substrate's own line", "eV": {"r²SCAN": -0.34, "RPBE": -0.35, "PBEsol": -0.35}, "initial-state_part_in_r²SCAN_eV": -0.45, "final-state_part_in_r²SCAN_eV": 0.11}], "in_r²SCAN": {"bader_charge_without_and_with_the_hole_e": [-0.07, -0.16], "range_of_the_like_atoms'_initial-state_shifts_from_this_one_eV": [-0.16, 0.0], "correction_for_the_hole's_images_already_included_eV": 0.0}}], "agreement_of_the_functionals": {"shifts_whose_sign_they_agree_on": 2, "shifts_whose_sign_they_disagree_on": 0, "their_mean_span": "0.15 eV, or 15% of the shifts' mean size"}, "clean_face's_top_atoms'_binding_energies_in_r²SCAN_eV": ["Rh bonded to 9 Rh, 0.0 Å deep: 306.79", "Rh bonded to 12 Rh, 2.2 Å deep: 307.41"], "structure": {"about": "In Å, with z along the outward normal. The atoms with lines are numbered, and the rest of the species and the slab's nearest atoms follow.", "cell_ang": [[10.714, 0.0, 0.0], [-5.357, 9.279, 0.0], [0.0, 0.0, 20.0]], "atoms": ["I1 0.00 0.00 0.00", "Rh2 -0.52 1.30 -2.23", "H 1.38 0.82 0.52", "Rh 0.86 -1.09 -2.23", "Rh -1.81 2.03 -4.43", "Rh -1.83 3.60 -2.29", "Rh -3.19 1.28 -2.29", "Rh 0.85 3.61 -2.29", "Rh 0.85 2.04 -4.44", "Rh -0.49 -0.28 -4.43", "Rh -1.87 -1.07 -2.27", "Rh 2.23 1.29 -2.30"]}, "run_times": ["the ground state of a slab in VASP, in PBEsol and then RPBE and then r²SCAN (66 atoms): 1,886 s on 16 vCPUs (AMD EPYC).", "a core hole of a slab in VASP, in PBEsol and then RPBE and then r²SCAN, 2 runs (66 atoms): 2,294 to 2,422 s each on 16 vCPUs (AMD EPYC)."]}